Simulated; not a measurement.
{"material": "amorphous Ge₃₈Se₅₄S₈", "family": "infrared chalcogenide glasses", "design": {"base": "Se", "second": "S", "second_percent": 8, "third": "Ge", "third_percent": 38, "fourth": null, "fourth_percent": 0}, "nominal_atomic_percent": {"Ge": 38.0, "S": 8.0, "Se": 54.0}, "method": "A learned potential (a NEP) cooled 6 melts of about 100 atoms (starting temperature 1200 K) at 0.7 K/ps, under 0.3 GPa, and another, PET-MAD, annealed them. r²SCAN+rVV10 then relaxed each glass's atoms and volume at 0 K. The melts were cooled under a load, which was chosen to bring six trial glasses near their measured densities. So fast a quench leaves more disorder than a real glass has, and the composition may really crystallise or unmix. VASP then calculated the cells in r²SCAN+rVV10 at one k-point, without spin. A cell counts as relaxed if no force is over 0.15 eV/Å. A learned potential proposes how the ions follow a strain or a field, and directions in which it slides are pinned. That can leave one cell's modulus a fifth too high. The moduli are Voigt's averages, an upper bound. Neighbours are counted within 0.4 Å of the sum of their covalent radii but not across four-membered rings, and their means are over the atoms. The mean bond length averages each kind of bond's median. The formation energy is from the elements' crystals and molecules, whose runs had their own cutoff and k-meshes, with no correction. The electrons' responses are plain r²SCAN's. The spectrum is of independent electrons on a finer mesh, with the empty bands raised by HSE06's shift. Tauc's line is fitted where α is 100,000 to 400,000 per cm. The index is at 1550 nm, from that spectrum alone. The index leaves out the defects' absorption, below the Tauc gap or under 0.25 eV in r²SCAN. A nearly gapless cell's index can be a fifth from the others'.", "check_against_measurements": {"summary": "Against measurements on chalcogenide films and glasses, this method's mean error, and its root-mean-square error in a change, were: density 3% low and 4% (32 cases, and 1 with no value); Young's modulus 14% low and 20% (32 cases); index 7% high and 11% (18 cases); dielectric constant κ 4% high and 24% (8 cases, and 2 with no value); Tauc gap 22% low and 29% (27 cases). Over amorphous materials of all sorts, they were 1% high and 2% for 50 bond lengths, and 1% high and 13% for 53 coordination numbers. Between like materials the Tauc gap did no better than predicting no change. There were too few cases to judge dielectric constant κ. No formation energy or thermal conductivity was compared.", "properties": {"density": {"bar": "met", "least_change_taken_as_resolved": "10%"}, "Young's modulus": {"bar": "missed, with an error in a change of 20%, against a bar of 13% and 44% for predicting no change", "least_change_taken_as_resolved": "22%"}, "refractive index": {"bar": "missed, with an error in a change of 11%, against a bar of 3.5% and 22% for predicting no change", "least_change_taken_as_resolved": "13%"}, "mean bond length": {"bar": "missed, with an error in a change of 2.7% among films, against a bar of 2% and 22% for predicting no change", "least_change_taken_as_resolved": "4%"}, "mean coordination number": {"bar": "missed, with an error in a change of 13% (15% among films), against a bar of 10% and 69% for predicting no change", "least_change_taken_as_resolved": "17%"}}, "failed": {"Tauc gap, between like materials": "an error in a change of 29%, against a bar of 9% and 24% for predicting no change"}}, "remarks": ["Tauc's line is fitted to the cells' mean r²SCAN spectrum of independent electrons, raised by that much, where α is 100,000 to 400,000 cm⁻¹."], "caution": "Some of these results are doubtful; see the notes after them.", "density_g_per_cm3": {"mean": 4.247, "standard_error": 0.029, "cells": 6}, "youngs_modulus_gpa": {"mean": 22.646, "standard_error": 0.748, "cells": 6}, "refractive_index": {"mean": 2.655, "standard_error": 0.021, "cells": 4}, "static_dielectric_constant": {"mean": 11.195, "standard_error": 0.28, "cells": 4}, "tauc_gap_ev": {"mean": 1.446, "standard_error": 0.028, "cells": 4}, "mean_coordination": {"mean": 2.733, "standard_error": 0.011, "cells": 6}, "mean_bond_length_angstrom": {"mean": 2.381, "standard_error": 0.001, "cells": 6}, "formation_energy_ev_per_atom": {"mean": -0.199, "standard_error": 0.003, "cells": 6}, "reuss_lower_bound_on_youngs_modulus_gpa": 19.276, "neighbours": {"Ge": {"Ge": {"number": 0.211, "median_distance_angstrom": 2.554}, "S": {"number": 0.43, "median_distance_angstrom": 2.251}, "Se": {"number": 3.057, "median_distance_angstrom": 2.393}}, "S": {"Ge": {"number": 2.042, "median_distance_angstrom": 2.251}}, "Se": {"Ge": {"number": 2.151, "median_distance_angstrom": 2.393}}}, "spectrum": {"note": "Near and below the gap it includes the defect states that so fast a quench leaves.", "photon_energy_ev": [0.4, 0.9, 1.4, 1.9, 2.4, 2.9, 3.4, 3.9, 4.4], "epsilon_2": [0.0, 0.246, 0.152, 1.168, 2.578, 4.4, 5.47, 6.349, 7.282]}, "notes_on_the_results": {"remarks": ["Cell 2's response to a field is kept, but is doubtful. Its gap in r²SCAN is under 0.25 eV on the spectrum's finer mesh, and defect levels often inflate such a cell's ε∞, which here is 7.4.", "Where a cell's gap on that mesh is over 0.25 eV, ε∞ is 6.5, 6.8, 7.0.", "HSE06's highest filled and lowest empty levels at Γ, which may be a defect's, lie 1.52, 0.54, 1.36, 1.60 eV apart in the cells. It puts the six levels on each side of the gap 0.50 eV further apart, on average, than r²SCAN does.", "The cells' own indices are 2.598, 2.681, 2.652, 2.690, and those cells' mean density is 4.239 g/cm³."]}, "run_times": ["melt and quench on a learned NEP in LAMMPS, and an anneal on PET-MAD-S 1.6, 6 runs (100 atoms): 837 to 1,227 s each on 4 vCPUs (AMD EPYC, Intel Xeon).", "r²SCAN+rVV10 relaxation in VASP, 6 runs (100 atoms): 450 to 1,430 s each on 16 vCPUs (AMD EPYC, Intel Xeon).", "r²SCAN response to a field in VASP, 4 runs (100 atoms): 1,295 to 2,685 s each on 16 vCPUs (AMD EPYC, Intel Xeon).", "r²SCAN+rVV10 force constants in VASP, 4 runs (100 atoms): 472 to 784 s each on 16 vCPUs (AMD EPYC).", "r²SCAN+rVV10 elastic constants in VASP, 6 runs (100 atoms): 725 to 1,179 s each on 16 vCPUs (AMD EPYC, Intel Xeon).", "HSE06 levels in VASP, 4 runs (100 atoms): 153 to 198 s each on 16 vCPUs (AMD EPYC, Intel Xeon).", "r²SCAN optical spectrum in VASP, 4 runs (100 atoms): 460 to 906 s each on 16 vCPUs (AMD EPYC, Intel Xeon)."]}